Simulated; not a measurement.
{"formula": "C44H22F4N4", "space_group": "P-1", "property": "orbital make-up of the electronic states", "method": {"name": "r²SCAN+rVV10, with Löwdin's projections of the states", "program": "our DFT code", "known_error": "In our tests on 61 crystals, our DFT code and VASP agreed within 0.05 eV on a centre and 1 point on a share nine times in ten, but another choice of orbitals often changes a share by 10 to 60% of itself, and typically moves a centre by 0.1 eV, or by 0.3 for an early metal's d and 0.7 for a metal's p."}, "notes": ["Our DFT code projects the states on free atoms' orbitals, made orthogonal by Löwdin's method, and our own script averages over energy, so counts and shares are approximate.", "A shell's centre is the mean energy of the middle 80% of its filled states, over all its element's atoms, and its marks are the means around their 10% and 90% points. Its count includes its share of the bonds, so a formally empty shell has one too.", "What a shell has below the lowest energy that is counted, as in the 2s bands of N, O and F, is left out, so its count can be short.", "Energies are from the valence-band top, and states are counted down to −12 eV. A shell may have gaps between its marks, so its centre is a mean and needn't be a level. Weight in a distant band can pull a mark far out, and the centre too.", "The shares of the highest filled and the lowest empty state are means over any states that are degenerate with them. Those within 0.3 eV can differ, since a flatter band nearby can outweigh that state.", "The rest of the states lies in shells that aren't named, such as most elements' outer s, or in no orbital, as between the atoms."], "caution": "The crystal's structure or ground state is in some doubt; see the notes after the results.", "values": {"filled_shells": {"C 2p": {"electrons_per_atom": 2.7, "centre_eV": -5.08, "lower_mark_eV": -9.8, "upper_mark_eV": -1.4}, "H 1s": {"electrons_per_atom": 0.7, "centre_eV": -5.52, "lower_mark_eV": -10.0, "upper_mark_eV": -2.9}, "N 2p": {"electrons_per_atom": 3.4, "centre_eV": -3.76, "lower_mark_eV": -4.9, "upper_mark_eV": -2.4}, "F 2p": {"electrons_per_atom": 5.0, "centre_eV": -7.03, "lower_mark_eV": -9.9, "upper_mark_eV": -4.3}}, "shares_within_0.3_eV_of_the_valence_band_top_percent": {"C 2p": 96, "N 2p": 2, "H 1s": 1, "the rest": 1}, "shares_within_0.3_eV_of_the_conduction_band_bottom_percent": {"C 2p": 73, "N 2p": 24, "F 2p": 2, "the rest": 1}, "shares_of_the_highest_filled_state_percent": {"C 2p": 99, "the rest": 1}, "shares_of_the_lowest_empty_state_percent": {"C 2p": 69, "N 2p": 27, "F 2p": 2, "the rest": 1}}, "structure": {"cell": {"a": 6.861, "b": 9.3, "c": 11.736, "alpha": 84.2, "beta": 84.95, "gamma": 89.68}, "sites": [["C", "2i", 0.0622, 0.1257, 0.0385], ["C", "2i", 0.0264, 0.1852, 0.7219], ["C", "2i", 0.0188, 0.5846, 0.3923], ["C", "2i", 0.0381, 0.6694, 0.2847], ["C", "2i", 0.0631, 0.354, 0.5085], ["C", "2i", 0.0819, 0.4385, 0.4008], ["C", "2i", 0.1071, 0.1262, 0.6259], ["C", "2i", 0.1277, 0.208, 0.5174], ["C", "2i", 0.1226, 0.606, 0.1873], ["C", "2i", 0.1384, 0.903, 0.9536], ["C", "2i", 0.1982, 0.0308, -0.0067], ["C", "2i", 0.166, 0.3778, 0.3016], ["C", "2i", 0.185, 0.465, 0.1955], ["C", "2i", 0.2115, 0.1501, 0.4168], ["C", "2i", 0.2299, 0.2317, 0.3128], ["C", "2i", 0.2831, 0.8004, 0.9027], ["C", "2i", 0.3804, 0.3874, 0.8212], ["C", "2i", 0.4172, 0.5618, 0.5947], ["C", "2i", 0.4362, 0.6414, 0.4906], ["C", "2i", 0.4613, 0.334, 0.7186], ["C", "2i", 0.4798, 0.415, 0.6113], ["C", "2i", 0.4764, 0.8112, 0.2631], ["H", "2i", 0.01, 0.1205, 0.8044], ["H", "2i", 0.1119, 0.2255, 0.0669], ["H", "2i", 0.1565, 0.0148, 0.6327], ["H", "2i", 0.1372, 0.6713, 0.1051], ["H", "2i", 0.2615, 0.039, 0.4232], ["H", "2i", 0.252, 0.421, 0.1194], ["H", "2i", 0.3528, 0.0567, -0.0118], ["H", "2i", 0.2138, 0.6983, 0.891], ["H", "2i", 0.2946, 0.1845, 0.2377], ["H", "2i", 0.403, 0.7763, 0.9572], ["H", "2i", 0.3497, 0.8471, 0.8192], ["N", "2i", 0.3167, 0.4209, 0.9094], ["N", "2i", 0.4272, 0.9292, 0.2408], ["F", "2i", 0.3355, 0.6236, 0.6842], ["F", "2i", 0.3718, 0.7769, 0.4842]], "relaxed_in": "r²SCAN+rVV10", "starting_structure": "a measured one from the Crystallography Open Database"}, "ground_state": {"method": "r²SCAN+rVV10", "program": "our DFT code", "energy_above_hull_meV_per_atom": 310, "magnetic_order": "none"}, "notes_on_the_results": {"notes": ["The remaining notes are on the crystal's structure and ground state.", "The crystal's relaxation moved far from the starting structure.", "Its volume ends 6% smaller than in the measured structure from which it began. The calculation leaves out thermal and zero-point expansion.", "In our tests on crystals of molecules, so narrow a gap in r²SCAN+rVV10 was typically 25 to 40% narrower than HSE06's, which may itself be too narrow."]}, "run_times": {"this_property": ["Our DFT code, r²SCAN+rVV10 single point with density of states (74 atoms, 60 k-points, 240-point k-mesh for the density of states): 3.2 min on 16 vCPUs (AMD EPYC)."]}}